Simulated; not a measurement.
{"formula": "Hf2GaBi3", "space_group": "P-4m2", "property": "Bader charges", "method": {"name": "r²SCAN, with Bader's analysis of the density", "program": "our DFT code", "known_error": "In our tests on over 100 crystals, our DFT code's and VASP's mean charges of an element differed by 0.01 e in the median, and by about 0.3 e at most, in perchlorates, where our DFT code's match a calculation with all the electrons."}, "notes": ["Sites are numbered by element in the order of the structure's list, and are given only where an element's atoms differ by 0.05 e or more.", "A Bader charge is not an oxidation state: in a salt it's usually smaller, and in an alloy it also counts how the atoms share the space.", "Our own script averages the atoms' charges, and gives any maximum of the density on a bond between two like atoms of a non-metal or metalloid to those atoms.", "Electrons between the atoms, as in an electride, count as an atom's unless the density has a maximum there.", "The values leave out spin–orbit coupling."], "structure": {"cell": {"a": 4.044, "c": 8.834}, "sites": [["Hf", "2g", 0, 0.5, 0.2583], ["Ga", "1a", 0, 0, 0], ["Bi", "1b", 0.5, 0.5, 0], ["Bi", "2g", 0, 0.5, 0.6193]], "relaxed_in": "r²SCAN", "starting_structure": "a calculated one from the Alexandria database"}, "values": {"mean_charges_e": {"Hf": 1.39, "Ga": -0.41, "Bi": -0.79}, "charges_of_unlike_sites_e": {"Bi1": -0.67, "Bi2": -0.85}, "mean_basin_volumes_Å3": {"Hf": 16.7, "Ga": 20.1, "Bi": 30.3}}, "ground_state": {"method": "r²SCAN", "program": "our DFT code", "energy_above_hull_meV_per_atom": 85, "magnetic_order": "none"}, "notes_on_the_results": {"notes": ["The remaining notes are on the crystal's structure and ground state.", "Spin–orbit coupling takes the ground state's density of states at the Fermi level from 0.41 to 0.32 per eV per atom."]}, "run_times": {"this_property": ["Our DFT code, r²SCAN single point with Bader charges (6 atoms, 576 k-points): 35 s on 4 vCPUs (Intel Xeon)."]}}